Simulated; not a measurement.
{"formula": "Sr(OH)2", "space_group": "Pnma", "property": "band gap", "method": {"name": "HSE06, without phonons or spin–orbit coupling, but for the values that name the coupling", "program": "our DFT code"}, "notes": ["Coordinates of k are in the reciprocal axes of the conventional cell."], "values": {"band_gap_eV": 5.92, "gap_type": "indirect", "valence_top_at": "zone-boundary point k = (0, 0, 0.5)", "conduction_bottom_at": "Γ", "least_direct_gap_eV": 6.08, "least_direct_gap_at": "Γ", "band_gap_with_spin_orbit_eV": 5.92}, "structure": {"cell": {"a": 9.833, "b": 3.915, "c": 6.041}, "sites": [["Sr", "4c", 0.1602, 0.25, 0.102], ["O", "4c", 0.3737, 0.25, 0.8706], ["O", "4c", 0.3939, 0.25, 0.3473], ["H", "4c", 0.4093, 0.25, 0.1885], ["H", "4c", 0.4717, 0.25, 0.8718]], "relaxed_in": "r²SCAN", "starting_structure": "a calculated one from the Materials Project"}, "ground_state": {"method": "r²SCAN", "program": "our DFT code", "energy_above_hull_meV_per_atom": 0, "band_gap_eV": 4.78, "magnetic_order": "none"}, "notes_on_the_results": {"notes": ["Spin–orbit coupling doesn't change the gap in r²SCAN on this structure, and so is taken not to change HSE06's.", "The remaining notes are on the crystal's structure and ground state.", "An estimate puts this formula's other structure higher. It rests on a stored DFT result in ABINIT's r²SCAN, shifted by a fit to the scale of our DFT code's r²SCAN. Only the shift depends on a structure that a learned potential relaxed."], "on_the_method": {"known_error": "In our tests on crystals other than halides to which it gave 4 to 6 eV, HSE06 missed 14 measured band gaps by 0.4 eV on average, nearly always too narrow, and 28 edges of absorption by as much, either way."}}, "run_times": {"this_property": ["Our DFT code, HSE06 single point with band energies (20 atoms, 30 k-points, bands at 7 k-points): 16 s on 16 vCPUs (AMD EPYC).", "Our DFT code, r²SCAN+SOC single point with band energies (20 atoms, 40 k-points, with a search for the band edges over many further k-points): 9 s on 16 vCPUs (AMD EPYC).", "Together these used 6.7 vCPU-minutes.", "Of these, the runs added for a study of the band edges with spin–orbit coupling (methods run: r²SCAN+SOC) used 2.4 vCPU-minutes.", "A calculation may also rest on runs that weren't added for it."]}}